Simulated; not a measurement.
{"conductor": "HfN (rock salt)", "boundary": "Σ51 (551)[1-10] symmetric tilt boundary", "disorientation_deg": 16.1, "series": ["The resistance of grain boundaries in HfN (rock salt): symmetric tilt about [1-10]", "The resistance of the Σ51 (551)[1-10] symmetric tilt boundary in cubic conductors"], "method": "Landauer transmission at zero bias between two semi-infinite perfect crystals, from plane-wave PAW DFT in our DFT code, in r²SCAN, PBEsol, LAK (the meta-GGA of Lebeda, Aschebrock and Kümmel) and PBEsol+SOC (with spin–orbit coupling), all on one structure. The junction's potential comes from a slab of 171 atoms, with about 15 Å or more of each crystal, k-points that span 57 Å or more, Fermi–Dirac occupations at 300 K and no search for lower electronic states. Each crystal's potential comes from a bulk run of its own. The plane waves fade out smoothly around 510 eV in r²SCAN, 480 eV in PBEsol, 570 eV in LAK and 480 eV in PBEsol+SOC. The conductance per area, G, is averaged over the electrons' energies at 300 K, with the atoms at rest, and is summed over 343 inequivalent k-points in r²SCAN, on a fixed mesh of 36×36. With G₁ and G₂ the perfect crystals' ballistic conductances, the specific resistance is 1/G − (1/G₁ + 1/G₂)/2, a formula that takes the arriving electrons' directions to be randomised. 1 fΩ m² is 10⁻¹⁵ Ω m². In r²SCAN, PBEsol, LAK and PBEsol+SOC we left out the program's second self-consistent run, at 300 K and on refined k-points.", "structure_found_by": "The clean boundary is flat, ordered and at 0 K. 537 trials on interatomic potentials, ranked by the learned potential PET-MAD, proposed its forms, at the crystal's own composition. r²SCAN relaxed the best in a periodic bicrystal, whose boundaries are about 13 Å apart, and this is the lowest that ended soundly, or the simplest that ties with it. It was then set between two perfect crystals at r²SCAN's lattice, which were held at the offset of that bicrystal's grains, and r²SCAN relaxed the 25 Å between them again, in a slab with about 7 Å or more of each.", "tests": "On 15 ordered grain boundaries in 11 conductors, 25 Å of each crystal in the slab changed the resistance by at most 0.5%. Relaxing a region about 10 Å thicker around each of those boundaries changed its resistance by at most 2%. As a second code, SIESTA with TBtrans repeated 200 of our smaller ordered boundaries in PBEsol, on the same structures and by the same formula. Of those, 95 had a guest, and 183 were drawn at random. It gave no result on 2 more. Our DFT code's whole resistance differed from SIESTA's by a median 1.3%, and by at most 20%.", "lab_check": "We found no usable measurement of the resistance of a boundary or fault in such a compound. On elemental metals' clean boundaries this method missed its lab check, as in earlier studies, since real polycrystals resisted up to several times as much.", "doubts": ["Some of these results are doubtful; see the notes after them."], "results": {"r²SCAN": {"specific_resistance_fOhm_m2": 0.852, "conductance_per_fOhm_m2": 0.5824, "perfect_crystal's_ballistic_conductance_per_fOhm_m2": 1.16, "percent_of_channels_reflected": 49.6, "change_in_the_resistance_on_every_other_k_point_percent": -0.2}, "PBEsol": {"specific_resistance_fOhm_m2": 0.826, "conductance_per_fOhm_m2": 0.593, "perfect_crystal's_ballistic_conductance_per_fOhm_m2": 1.16, "percent_of_channels_reflected": 49.0, "change_in_the_resistance_on_every_other_k_point_percent": -0.1}, "LAK": {"specific_resistance_fOhm_m2": 0.851, "conductance_per_fOhm_m2": 0.5808, "perfect_crystal's_ballistic_conductance_per_fOhm_m2": 1.15, "percent_of_channels_reflected": 49.4, "change_in_the_resistance_on_every_other_k_point_percent": -0.5}, "PBEsol+SOC": {"specific_resistance_fOhm_m2": 0.831, "conductance_per_fOhm_m2": 0.5832, "perfect_crystal's_ballistic_conductance_per_fOhm_m2": 1.13, "percent_of_channels_reflected": 48.5, "change_in_the_resistance_on_every_other_k_point_percent": 0.0}}, "range_across_methods_as_percent_of_their_mean": 3.0, "resistivity_that_one_such_boundary_across_a_line_every_10_nm_would_add_uOhm_cm": {"r²SCAN": 8.52, "PBEsol": 8.26, "LAK": 8.51, "PBEsol+SOC": 8.31}, "copper_calculated_likewise": {"boundary": "Σ5 (210)[001] symmetric tilt boundary", "specific_resistance_fOhm_m2": {"r²SCAN": 0.142, "PBEsol": 0.14, "LAK": 0.146}, "this_boundary's_over_that": {"r²SCAN": 6.0, "PBEsol": 5.9, "LAK": 5.8}}, "the_boundary": {"about": "In r²SCAN, for the clean boundary in the periodic bicrystal. A bond joins unlike atoms within 2.83 Å. An atom is disturbed if its neighbours lie, as a root mean square, over a tenth of the shortest bond from their places in either grain.", "lattice_constants_A": [4.525, 4.525, 4.525], "energy_J_m2": 1.789, "excess_volume_A3_per_A2": 0.61, "repeat's_area_A2": 36.6, "the_boundary's_plane_is": "no mirror or glide plane", "disturbed_atoms_per_nm2": 46.5, "net_bonds_missing_per_nm2": 16.4, "shortest_distances_A": {"bicrystal": {"Hf–Hf": 2.9, "Hf–N": 2.1, "N–N": 3.0}, "bulk": {"Hf–Hf": 3.2, "Hf–N": 2.26, "N–N": 3.2}}}, "its_electrons": {"method": "r²SCAN", "percent_reflected_at_0.15_eV_below_the_Fermi_level_at_it_and_0.15_eV_above": [51, 50, 49], "least_and_most_Bader_charge_e": {"between_the_crystals": {"Hf": [1.26, 2.26], "N": [-2.04, -1.8]}, "in_the_lower_crystal": {"N": -2.02, "Hf": 2.03}}}, "structure": {"repeat_in_the_plane_A": [[3.1999, 0.0, 0.0], [1.5999, 11.4259, 0.0]], "lower_crystal": {"fills_the_heights_below_A": 0.168, "vectors_A": [[-3.1999, 0.0, 0.0], [-1.5999, -11.4259, 0.0], [0.0, -4.4807, 0.6337]], "atoms_A": [["Hf", 2.4, 5.139, 2.861], ["N", 2.4, 3.346, 6.346]]}, "atoms_between_A": [["Hf", 2.4, 0.217, 0.339], ["N", 4.0, 9.396, 0.635], ["Hf", 4.0, 7.149, 0.968], ["N", 0.8, 4.914, 1.273], ["Hf", 0.8, 2.675, 1.58], ["N", 0.8, 0.433, 1.902], ["Hf", 2.4, 9.612, 2.213], ["N", 2.4, 7.377, 2.549], ["Hf", 2.4, 5.142, 2.853], ["N", 2.4, 2.899, 3.169], ["Hf", 2.4, 0.654, 3.48], ["N", 4.0, 9.839, 3.808], ["Hf", 4.0, 7.6, 4.13], ["N", 0.8, 5.364, 4.45], ["Hf", 0.8, 3.125, 4.756], ["N", 0.8, 0.877, 5.06], ["Hf", 2.4, 10.059, 5.392], ["N", 2.4, 7.829, 5.72], ["Hf", 2.4, 5.599, 6.051], ["N", 2.4, 3.337, 6.321], ["Hf", 2.4, 1.088, 6.64], ["N", 4.0, 10.286, 6.961], ["Hf", 4.0, 8.065, 7.321], ["N", 4.0, 5.818, 7.631], ["Hf", 0.8, 3.555, 7.893], ["N", 0.8, 1.304, 8.237], ["Hf", 2.4, 10.487, 8.553], ["N", 2.4, 8.326, 8.99], ["Hf", 2.4, 6.118, 9.198], ["N", 2.4, 3.746, 9.427], ["Hf", 2.4, 1.405, 9.897], ["N", 4.0, 10.713, 10.018], ["Hf", 4.0, 8.695, 10.697], ["N", 4.0, 6.339, 10.774], ["Hf", 0.8, 3.971, 10.951], ["N", 0.8, 1.769, 11.245], ["N", 2.4, 8.801, 12.316], ["Hf", 2.4, 6.461, 12.354], ["N", 2.4, 4.242, 12.379], ["Hf", 0.8, 0.419, 12.849], ["Hf", 0.8, 4.187, 13.843], ["N", 4.0, 6.464, 13.943], ["Hf", 4.0, 8.808, 13.948], ["N", 4.0, 10.978, 14.381], ["Hf", 2.4, 1.782, 15.04], ["N", 2.4, 4.046, 15.373], ["Hf", 2.4, 6.315, 15.522], ["N", 2.4, 8.57, 15.679], ["Hf", 2.4, 10.804, 15.982], ["N", 0.8, 1.577, 16.59], ["Hf", 0.8, 3.813, 16.872], ["N", 4.0, 6.087, 17.105], ["Hf", 4.0, 8.343, 17.348], ["N", 4.0, 10.536, 17.662], ["Hf", 2.4, 1.311, 18.093], ["N", 2.4, 3.595, 18.441], ["Hf", 2.4, 5.884, 18.692], ["N", 2.4, 8.099, 18.945], ["Hf", 2.4, 10.298, 19.295], ["N", 0.8, 1.128, 19.661], ["Hf", 0.8, 3.381, 19.994], ["N", 0.8, 5.62, 20.277], ["Hf", 4.0, 7.873, 20.547], ["N", 4.0, 10.101, 20.891], ["Hf", 2.4, 0.904, 21.234], ["N", 2.4, 3.155, 21.561], ["Hf", 2.4, 5.405, 21.862], ["N", 2.4, 7.641, 22.157], ["Hf", 2.4, 9.872, 22.486], ["N", 0.8, 0.682, 22.812], ["Hf", 0.8, 2.924, 23.139], ["N", 0.8, 5.173, 23.439], ["Hf", 4.0, 7.416, 23.768], ["N", 4.0, 9.654, 24.069], ["Hf", 2.4, 0.458, 24.385], ["N", 2.4, 2.706, 24.715], ["Hf", 2.4, 4.957, 25.008]], "upper_crystal": {"fills_the_heights_above_A": 25.178, "vectors_A": [[3.1999, 0.0, 0.0], [1.5999, 11.4259, 0.0], [0.0, 4.4807, 0.6337]], "atoms_A": [["Hf", 2.4, 6.287, 15.515], ["N", 2.4, 8.08, 19.0]]}}, "notes_on_the_results": {"doubts": ["Few or none of the search's random starts led straight to this form, so a lower one may well exist.", "In the transmission's longer slab r²SCAN leaves a force of 0.29 eV/Å on a relaxed atom."]}, "run_times": ["r²SCAN relaxation between two leads, in our DFT code (121 atoms): 23 s on one H100.", "r²SCAN transmission in our DFT code (171 atoms): 122 s on one H100.", "PBEsol transmission in our DFT code (171 atoms): 112 s on one H100.", "LAK transmission in our DFT code (171 atoms): 192 s on one H100.", "transmission in our DFT code, with no result as it ran out of memory: 157 s on one H100.", "PBEsol+SOC transmission in our DFT code, in which at least one calculation stopped for want of memory: 686 s on 32 vCPUs (AMD EPYC).", "PBEsol+SOC transmission in our DFT code (171 atoms): 785 s on one H100."]}